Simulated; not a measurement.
{"formula": "LaInO3", "space_group": "Pnma", "property": "point defect", "of": {"defect": "O vacancy", "site": ["O", "4c", 0.4552, 0.25, 0.6129]}, "method": {"name": "r²SCAN supercell at one k-point, searched from several starting structures in PBEsol, corrected for its size, and set against HSE06's band edges", "program": "VASP 6.6.1, with our DFT code for the band edges and the permittivity, and pydefect 0.10.1 for the correction", "known_error": "Seven anion vacancies' levels were 0.6 eV from measured ones on average; formation energies were 0.5 eV off for Schottky and Frenkel pairs, nearly all in halides, and a like calculation of neutral oxygen vacancies was 0.8 eV off."}, "notes": ["The remaining notes are on the crystal's structure and ground state.", "The gap in r²SCAN is typically 20 to 30% too narrow, by our tests."], "caution": "Some of these results are doubtful; see the notes after them.", "structure": {"cell": {"a": 5.95, "b": 8.251, "c": 5.735}, "sites": [["La", "4c", 0.0533, 0.25, 0.4845], ["In", "4a", 0, 0, 0], ["O", "4c", 0.4552, 0.25, 0.6129], ["O", "8d", 0.1983, 0.5597, 0.696]], "relaxed_in": "r²SCAN", "starting_structure": "a measured one from the Crystallography Open Database"}, "values": {"host_band_gap_eV": 4.3, "stable_charges": [2, 1, 0], "further_charges_may_be_stable": true, "transition_levels": [{"charges": "+2/+1", "above_valence_band_eV": 2.67, "below_conduction_band_eV": 1.63}, {"charges": "+1/0", "above_valence_band_eV": 2.79, "below_conduction_band_eV": 1.51}], "formation_energy_with_fermi_level_at_valence_band_top_eV": {"+2": -3.64, "+1": -0.97, "0": 1.82}, "formation_energy_with_fermi_level_in_mid_gap_eV": 0.67, "growth_for_these_energies": {"favours_the_defect": "most", "chemical_potentials_from_elements_at_0_K_eV": {"O": -3.19}, "in_equilibrium_with": ["elemental In", "solid La₂O₃ from the Materials Project"]}, "opposite_growth": {"chemical_potentials_from_elements_at_0_K_eV": {"O": -1.1}, "in_equilibrium_with": ["O₂ gas at 1000 K and 1 bar"], "adds_to_formation_energy_eV": 2.09}, "unpaired_electrons": {"+2": 0, "+1": 1, "0": 0}, "capture_of_a_carrier": {"charge_before": 1, "captures": "hole", "zero_phonon_line_eV": 2.67, "relaxation_energy_eV": 0.92, "mean_phonon_energy_meV": 42, "huang_rhys_factor": 21.8, "classical_barrier_to_nonradiative_capture_eV": 0.83, "emission_peak_if_radiative_eV": 1.75, "emission_width_at_300_K_eV": 0.57}}, "ground_state": {"method": "r²SCAN", "program": "our DFT code", "energy_above_hull_meV_per_atom": 0, "magnetic_order": "none"}, "notes_on_the_results": {"notes": ["Charges from +2 to 0 were calculated, in a supercell of 80 atoms whose images lie 11.5 Å apart. There, at one mean-value k-point, away from Γ, VASP relaxed seven defect structures with PBEsol, and then, with r²SCAN, the best at each charge that the defect held. A relaxation stops, often at its first step in the second functional, once it is predicted to gain under 4 meV more in the first or 8 meV in the second, and that gain is counted. One that runs out of steps may have up to 50 meV left. The size correction (after Kumagai and Oba) uses a static permittivity of 22 to 28 by axis. Of two sites it is on the one that is lowest at a charge of +2, by 0.02 eV in PBEsol. Its other charges were started only there, and on another site its levels may differ.", "Aligned by the mean electrostatic potential, HSE06's valence-band top lies 0.64 eV below r²SCAN's, and its conduction-band bottom 0.16 eV above r²SCAN's, whose gap is 3.51 eV with the supercell's settings. Unless it is said below, a deep level stays put while those edges move, so its depth changes by that edge's shift.", "At a charge of +2, its 2 nearest In (at first 2.18 Å away) move about 0.2 Å outwards, and its 2 nearest La (at first 2.38 to 2.50 Å away) move about 0.15 Å outwards. At a charge of +1, with one unpaired electron and 52% of the atoms' spin on two In, two La and two O, its 2 nearest In (at first 2.18 Å away) move by under 0.05 Å on average, and its 2 nearest La (at first 2.38 to 2.50 Å away) move about 0.1 Å outwards. At a charge of 0, its 2 nearest In (at first 2.18 Å away) move about 0.25 Å inwards, and its 2 nearest La (at first 2.38 to 2.50 Å away) move about 0.15 Å outwards.", "At a charge of +1 the defect can capture a hole from the valence-band top, which frees 2.67 eV. The atoms then move, by 3.7 amu^½ Å in mass-weighted distance, and give 0.92 eV to phonons, so the emission peaks at 1.75 eV. Of that relaxation, 0.32 eV is the correction for the cell's size, mostly for the ions' polarisation beyond it. The motion and its forces are only those within the cell. By the forces that set off that motion, the phonons' mean energy is 42 meV, and so the Huang–Rhys factor is 22. That makes the band 0.46 eV wide at half its height in the cold, and 0.57 eV at 300 K. The two states' parabolas cross 0.83 eV up, which is the classical barrier to capture without light. Any error in HSE06's gap passes into these energies. Stiff modes rule the phonons' mean energy, so the Huang–Rhys factor is a lower bound. The hole is taken from its band's edge, though by this method it first traps itself in this crystal, by 0.24 eV, which would lower the zero-phonon line by as much. In our tests in GaN, this method's emission peaks were 0.15 to 0.9 eV too low.", "No run was made at a negative charge, since the search stops where PBEsol shows no level of the defect's own for more electrons, so such a state isn't ruled out.", "O₂ is taken as no richer than at 1000 K and 1 bar, and all else is at 0 K. With the Fermi level less than 1.82 eV above the valence-band top its energy is below zero, so it would form until it had pushed the Fermi level back.", "The charge +1 is stable by only 0.06 eV, which is within this method's error, so it may not be stable at all. HSE06 often makes so wide a gap too narrow, by a few tenths of an eV or, in the widest, by over 2 eV, so levels may lie further from one edge or both than is given, and one just inside the true gap may be missed. The edges' error also passes into the formation energies of charged states, and of those with a shallow or localised carrier.", "The remaining notes are on the crystal's structure and ground state.", "Only estimates put some other structures of this formula higher, so one may still be lower. They rest partly on a stored DFT result in our DFT code's r²SCAN, and partly on structures that a learned potential relaxed, and DFT didn't."]}, "run_times": {"this_property": ["Our DFT code, r²SCAN single point (20 atoms, 36 k-points): 11 s on 4 vCPUs (Intel Xeon 6975P-C).", "Our DFT code, HSE06 single point with band energies (20 atoms, 24 k-points, bands at 2 k-points): 52 s on 16 vCPUs (AMD EPYC).", "Our DFT code, r²SCAN single point with band energies (20 atoms, 64 k-points, bands at 4 k-points): 9 s on 4 vCPUs (AMD EPYC 9R45).", "Our DFT code, r²SCAN DFPT Γ-point phonons, permittivity and Born charges with their ground state (20 atoms, 36 k-points, further k-points of its own for the field's response): 1.9 min on 4 vCPUs (AMD EPYC 9R45).", "pydefect, finite-size charge corrections, 9 runs: 2 to 3 s each on 4 vCPUs, summing to 22 s.", "Its runs, timed or not, include those on the perfect crystal, and any on an element, but not those behind its hull of competing phases."]}}